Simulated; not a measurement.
{"series": "Monolayers of NbOI₂'s type, with X and F", "what_changes": "the element X", "about": "These values are gathered from the members' own records, and the series may have further members that aren't given here. A pair of members is compared in the methods that have both. The methods disagree on it if two put it in opposite orders, each by more than any stated margin, and it's otherwise too close to tell if one is within that margin. Signs are counted likewise. A percentage is null where the mean size is within the margin. Agreement between methods doesn't show that they're right.", "quantities": [{"quantity": "the size of the polarisation along x, in pC/m", "methods_and_checks": ["Plane-wave PAW DFT in VASP, for free-standing layers with static nuclei, each in its method's own structure. Any values in HSE06 or the RPA are instead single points on the r²SCAN+rVV10 structures. Each layer's type of structure is assumed, and it may never have been made in that form. The layer has metal–oxygen chains along x, which halogens bridge along y, in a rectangular cell of 8 atoms. Its polar shift is the metals' along x, from midway between their oxygens. The pairing is the difference between the long and short metal–metal distances along y. The barrier is the top of the path over the polar form, with that form's lattice held. Polarisations, energies and gaps weren't checked against measurements. r²SCAN+rVV10's polar displacements are 21% off those measured in bulk crystals."], "members": [{"member": "NbOF₂", "note": "In LDA it's unstable, and is left out. In r²SCAN+rVV10, r²SCAN, PBEsol and LDA another form lies lower. In r²SCAN+rVV10 and r²SCAN its path has a deeper well, and so a climb that is greater than the barrier. Its own record lists a doubt.", "r²SCAN+rVV10": 116.0, "r²SCAN": 133.0, "PBEsol": 123.0, "HSE06": 114.0}, {"member": "TaOF₂", "note": "In PBEsol and LDA it's unstable, and is left out. In r²SCAN+rVV10 another form lies lower. Its own record lists a doubt.", "r²SCAN+rVV10": 0.0, "r²SCAN": 0.0}], "agreement": {"margin": 2.0, "all methods": {"on_each_member's_sign": {"agree": 1, "disagree": 0, "too_close_to_tell": 1}, "on_each_pair's_order": {"agree": 1, "disagree": 0}}, "r²SCAN against r²SCAN+rVV10": {"on_each_member's_sign": {"agree": 1, "disagree": 0, "too_close_to_tell": 1}, "on_each_pair's_order": {"agree": 1, "disagree": 0}, "mean_difference": 8.5, "mean_absolute_difference_as_percent_of_the_mean_size": 14.7, "mean_absolute_difference_in_changes_between_members_as_percent_of_their_mean_size": 14.7}}}, {"quantity": "the energy with no polar shift over the polar form's, on that form's lattice, in meV per cell", "methods_and_checks": ["Plane-wave PAW DFT in VASP, for free-standing layers with static nuclei, each in its method's own structure. Any values in HSE06 or the RPA are instead single points on the r²SCAN+rVV10 structures. Each layer's type of structure is assumed, and it may never have been made in that form. The layer has metal–oxygen chains along x, which halogens bridge along y, in a rectangular cell of 8 atoms. Its polar shift is the metals' along x, from midway between their oxygens. The pairing is the difference between the long and short metal–metal distances along y. The barrier is the top of the path over the polar form, with that form's lattice held. Polarisations, energies and gaps weren't checked against measurements. r²SCAN+rVV10's polar displacements are 21% off those measured in bulk crystals."], "members": [{"member": "NbOF₂", "note": "In LDA it's unstable, and is left out. In r²SCAN+rVV10, r²SCAN, PBEsol and LDA another form lies lower. In r²SCAN+rVV10 and r²SCAN its path has a deeper well, and so a climb that is greater than the barrier. Its own record lists a doubt.", "r²SCAN+rVV10": 9.97, "r²SCAN": 17.3, "PBEsol": 11.42, "HSE06": 30.29}, {"member": "TaOF₂", "note": "In PBEsol and LDA it's unstable, and is left out. In r²SCAN+rVV10 another form lies lower. Its own record lists a doubt.", "r²SCAN+rVV10": 0.0, "r²SCAN": 0.0}], "agreement": {"margin": 0.5, "all methods": {"on_each_member's_sign": {"agree": 1, "disagree": 0, "too_close_to_tell": 1}, "on_each_pair's_order": {"agree": 1, "disagree": 0}}, "r²SCAN against r²SCAN+rVV10": {"on_each_member's_sign": {"agree": 1, "disagree": 0, "too_close_to_tell": 1}, "on_each_pair's_order": {"agree": 1, "disagree": 0}, "mean_difference": 3.67, "mean_absolute_difference_as_percent_of_the_mean_size": 73.5, "mean_absolute_difference_in_changes_between_members_as_percent_of_their_mean_size": 73.5}}}, {"quantity": "the polar shift along x, in Å", "methods_and_checks": ["Plane-wave PAW DFT in VASP, for free-standing layers with static nuclei, each in its method's own structure. Any values in HSE06 or the RPA are instead single points on the r²SCAN+rVV10 structures. Each layer's type of structure is assumed, and it may never have been made in that form. The layer has metal–oxygen chains along x, which halogens bridge along y, in a rectangular cell of 8 atoms. Its polar shift is the metals' along x, from midway between their oxygens. The pairing is the difference between the long and short metal–metal distances along y. The barrier is the top of the path over the polar form, with that form's lattice held. Polarisations, energies and gaps weren't checked against measurements. r²SCAN+rVV10's polar displacements are 21% off those measured in bulk crystals."], "members": [{"member": "NbOF₂", "note": "In LDA it's unstable, and is left out. In r²SCAN+rVV10, r²SCAN, PBEsol and LDA another form lies lower. In r²SCAN+rVV10 and r²SCAN its path has a deeper well, and so a climb that is greater than the barrier. Its own record lists a doubt.", "r²SCAN+rVV10": 0.083, "r²SCAN": 0.096, "PBEsol": 0.085}, {"member": "TaOF₂", "note": "In PBEsol and LDA it's unstable, and is left out. In r²SCAN+rVV10 another form lies lower. Its own record lists a doubt.", "r²SCAN+rVV10": 0.0, "r²SCAN": 0.0}], "agreement": {"margin": 0.01, "all methods": {"on_each_member's_sign": {"agree": 1, "disagree": 0, "too_close_to_tell": 1}, "on_each_pair's_order": {"agree": 1, "disagree": 0}}, "r²SCAN against r²SCAN+rVV10": {"on_each_member's_sign": {"agree": 1, "disagree": 0, "too_close_to_tell": 1}, "on_each_pair's_order": {"agree": 1, "disagree": 0}, "mean_difference": 0.0065, "mean_absolute_difference_as_percent_of_the_mean_size": 15.7, "mean_absolute_difference_in_changes_between_members_as_percent_of_their_mean_size": 15.7}}}, {"quantity": "the gap, in eV", "methods_and_checks": ["Plane-wave PAW DFT in VASP, for free-standing layers with static nuclei, each in its method's own structure. Any values in HSE06 or the RPA are instead single points on the r²SCAN+rVV10 structures. Each layer's type of structure is assumed, and it may never have been made in that form. The layer has metal–oxygen chains along x, which halogens bridge along y, in a rectangular cell of 8 atoms. Its polar shift is the metals' along x, from midway between their oxygens. The pairing is the difference between the long and short metal–metal distances along y. The barrier is the top of the path over the polar form, with that form's lattice held. Polarisations, energies and gaps weren't checked against measurements. r²SCAN+rVV10's polar displacements are 21% off those measured in bulk crystals."], "members": [{"member": "NbOF₂", "note": "In LDA it's unstable, and is left out. In r²SCAN+rVV10, r²SCAN, PBEsol and LDA another form lies lower. In r²SCAN+rVV10 and r²SCAN its path has a deeper well, and so a climb that is greater than the barrier. Its own record lists a doubt.", "r²SCAN+rVV10": 0.539, "r²SCAN": 0.544, "PBEsol": 0.237, "PBEsol with spin–orbit coupling": 0.236, "HSE06": 1.458}, {"member": "TaOF₂", "note": "In PBEsol and LDA it's unstable, and is left out. In r²SCAN+rVV10 another form lies lower. Its own record lists a doubt.", "r²SCAN+rVV10": 0.621, "r²SCAN": 0.65, "HSE06": 1.439}], "agreement": {"margin": 0.02, "all methods": {"on_each_member's_sign": {"agree": 2, "disagree": 0}, "on_each_pair's_order": {"agree": 0, "disagree": 0, "too_close_to_tell": 1}}, "r²SCAN against r²SCAN+rVV10": {"on_each_member's_sign": {"agree": 2, "disagree": 0}, "on_each_pair's_order": {"agree": 1, "disagree": 0}, "mean_difference": 0.017, "mean_absolute_difference_as_percent_of_the_mean_size": 2.9, "mean_absolute_difference_in_changes_between_members_as_percent_of_their_mean_size": 29.3}, "HSE06 against r²SCAN+rVV10": {"on_each_member's_sign": {"agree": 2, "disagree": 0}, "on_each_pair's_order": {"agree": 0, "disagree": 0, "too_close_to_tell": 1}, "mean_difference": 0.869, "mean_absolute_difference_as_percent_of_the_mean_size": 149.7, "mean_absolute_difference_in_changes_between_members_as_percent_of_their_mean_size": 123.2}}}]}